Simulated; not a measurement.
{"formula": "Zr2Pt2Bi", "space_group": "P4/mbm", "property": "relaxed structure and formation energy", "method": {"name": "r²SCAN", "program": "dft", "known_error": "On compounds other than oxides and halides in our tests, it missed measured formation enthalpies by 0.06 eV per atom and volumes by 1.6% on average. Its competing phases and elements may have used any of our builds. Put on one zero, their energies agreed within 0.13 meV per atom in nine of ten, but about one magnetic run in fifty ended in another state."}, "notes": ["A learned potential took the relaxation's first steps, and DFT finished it. No distortion of lower symmetry was looked for, except any that an order of spins or orbitals brings, so the crystal may be unstable against one.", "The values with spin–orbit coupling rest on a further run, with no atom moved. All the others leave it out. In our tests on four compounds of Pb, formation energies lay 0.12 eV per atom below measured enthalpies on average without the coupling, and 0.03 below with it.", "The hull is built from a list of measured and predicted phases of these elements, in the same method. Most of those were relaxed by a learned potential and then loosely by DFT, which in a few left the potential's cell as it was.", "In our tests the cohesive energies of 22 transition metals missed by 0.4 eV per atom on average, and a compound carries its elements' errors in proportion.", "Without spin–orbit coupling, which lowers free atoms of Tl, Pb, Bi and Po, the cohesive energy is too high.", "The states at the Fermi level are averaged over about 0.1 eV.", "The formation energy is relative to ω-Zr (lower in r²SCAN than its usual form), fcc Pt and rhombohedral Bi.", "Our list of phases has no other structure of this formula, so none was compared."], "values": {"formation_energy_eV_per_atom": -0.859, "energy_above_hull_meV_per_atom": 106, "cohesive_energy_eV_per_atom": 5.86, "band_gap_eV": 0.0, "states_at_fermi_level_per_eV_per_atom": 0.54, "unenhanced_sommerfeld_coefficient_mJ_per_K2_per_mol_of_atoms": 1.27, "density_g_per_cm3": 12.69, "volume_Å3_per_atom": 20.46, "magnetic_order": "none", "formation_energy_with_spin_orbit_eV_per_atom": -0.814, "band_gap_with_spin_orbit_eV": 0.0, "states_at_fermi_level_with_spin_orbit_per_eV_per_atom": 0.5, "dimensions_of_bonding": 3, "is_polar": false, "nearest_neighbours_Å": {"Pt–Pt": 2.81, "Zr–Pt": 2.84, "Pt–Bi": 3.05}, "neighbours": {"Zr": "6 Pt (4 at 2.84 and 2 at 2.86 Å), 4 Bi at 3.37 Å and 3 Zr (2 at 3.40 and 1 at 3.57 Å)", "Pt": "1 Pt at 2.81 Å, 6 Zr (4 at 2.84 and 2 at 2.86 Å) and 2 Bi at 3.05 Å", "Bi": "4 Pt at 3.05 Å, 8 Zr at 3.37 Å and 2 Bi at 3.40 Å"}, "lowest_mixture_of_other_formulas": [{"formula": "ZrPt", "space_group": "Cmcm", "share_of_atoms": 0.8, "formation_energy_eV_per_atom": -1.207, "structure_is_from": "the Materials Project"}, {"formula": "Bi", "share_of_atoms": 0.2}], "energy_above_that_mixture_meV_per_atom": 106}, "structure": {"cell": {"a": 7.76, "c": 3.398}, "sites": [["Zr", "4g", 0.1626, 0.6626, 0], ["Pt", "4h", 0.372, 0.872, 0.5], ["Bi", "2b", 0, 0, 0.5]], "relaxed_in": "r²SCAN", "before_relaxation": {"source": "a calculated one from the Alexandria database", "space_group": "P4/mbm", "cell": {"a": 7.823, "c": 3.411}, "sites": [["Zr", "4g", 0.1619, 0.6619, 0], ["Pt", "4h", 0.3718, 0.8718, 0.5], ["Bi", "2b", 0, 0, 0.5]]}}, "notes_on_the_results": {"notes": ["No lower state came from starting with parallel spins."]}, "run_times": {"relaxation_and_ground_state": ["The learned potential PET-MAD, first guess at the structure, which DFT may not use (10 atoms): 17 s on 4 vCPUs (AMD EPYC).", "r²SCAN single point, 5 runs (10 atoms): from 14 s (160 k-points, light settings) to 47 s (450 k-points) on 4 vCPUs (Intel Xeon), summing to 2.1 min.", "r²SCAN relaxation, 2 runs (10 atoms, 5 steps): 11 s (192 k-points) and 12 s (450 k-points) on 16 vCPUs (Intel Xeon).", "r²SCAN single point with band energies (10 atoms, 216 k-points, bands at 128 k-points): 12 s on 16 vCPUs (Intel Xeon).", "r²SCAN single point with density of states (10 atoms, 108 k-points, 864-point k-mesh for the density of states): 28 s on 4 vCPUs (Intel Xeon).", "r²SCAN+SOC single point with density of states (10 atoms, 108 k-points, 864-point k-mesh for the density of states): 45 s on 16 vCPUs (Intel Xeon).", "Together these used 33 vCPU-minutes."]}}